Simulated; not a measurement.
{"material": "amorphous Ta₀.₇Ti₀.₃O₂.₃₅ on monolayer MoS₂", "family": "amorphous insulators on monolayer channels", "design": {"channel": "MoS2", "host": "Ta", "guest": "Ti", "share": 0.3, "nitrogen": 0}, "what": "one periodic stack of amorphous Ta₀.₇Ti₀.₃O₂.₃₅ and monolayer MoS₂, with two interfaces", "formula": "Mo12Ta24Ti10H8O84S24", "method": "A stack is periodic, with one perfect trigonal prismatic sheet of 12 formula units between the two faces of a film of the insulator. The film was melted and quenched alone by the learned potential PET-MAD, with every mass set to 25 u, and four hydrogens on each face, which extra anions balance (two H₂O in an oxide). Restraints kept it within 21 Å, the anions apart, and each hydrogen on an anion near its face. That potential, with D3's dispersion, laid the sheet on the film and set the stack's height. Then r²SCAN+rVV10 relaxed its atoms for up to about eight steps at Γ, and r²SCAN at one other k-point lined up the sheet and the film's middle by the potentials at their atoms. The insulator's edges are medians over 6 cells of the glass alone, which PET-MAD quenched and r²SCAN relaxed. They are from PBE0 with 1/ε∞ of exact exchange, in one snapshot of PET-MAD's zero-point and 300 K vibrations. The sheet is cut from the 2H crystal, as r²SCAN+rVV10 relaxes that. Its edges are the free sheet's in HSE06, each moved as spin–orbit coupling moves r²SCAN's. The code is our DFT code, but for the crystal, the spin–orbit shifts and the glass's ε∞, which are VASP's.", "check_against_measurements": {"summary": "This method failed its check, against 20 barriers for holes by photoemission on MoS₂ and WS₂ of one or more layers. A change of insulator was 1.31 eV off (root mean square), where 0.5 was allowed and predicting no change gives 1.28. The values were 1.0 eV off, and the worst, one each of TiO₂ and ZnO, 2.5 eV. Three changes of channel on silica were 0.95 eV off, against 0.57. Six conduction edges by internal photoemission were from 0.4 eV too low to 1.4 eV too high. These figures are from before hydrogen was tethered to the anions in the melt. The channel's gap, which the barrier for electrons subtracts, is unchecked, as are the density, the permittivity and the bonds.", "properties": {}}, "caveats": ["The barriers rest on the dipoles of the film's faces, which the potential and the assumed amount of hydrogen set, and the standard errors leave that out. The potential feels no long-range field, and nothing keeps a film unpolarised. So a stack's barriers are for the film's middle, between faces whose own can differ by 2 eV. An insulator that is grown on a sheet may meet it quite differently, and its screening of the sheet's gap isn't included.", "A stack has a gap if r²SCAN gives it over 0.3 eV at its one k-point. The others are averaged in, and the mean is unsound if they are the majority.", "By our own rule, a cell is partly crystallised if its cations' strongest Bragg peak is over half a perfect crystal's. Glassy ones have 0.15 to 0.4 of it, and some lie between.", "The hybrid's gaps of these glasses can miss those of real films by about 2 eV either way. Silica's is 9.9 eV against a measured 8.9 (Afanas'ev and Stesmans, 2000).", "The quick quench leaves defects in some films, such as molecules of water, or silicon with under four anions."], "this_stack": {"electron_barrier_ev": 1.192, "hole_barrier_ev": 1.917, "r2scan_gap_at_one_k_point_ev": 2.117}, "mean_of_all_stacks": {"electron_barrier_ev": 0.908, "hole_barrier_ev": 2.202, "percent_with_a_gap": 100.0}, "partly_crystallised": false, "strongest_bragg_peak_of_the_cations": 0.249, "closest_pair_across_without_hydrogen": {"atoms": "S–O", "angstrom": 2.76}, "hydrogens_on_no_anion": 0, "quench_ps": 14.4, "structure_from_learned_potential": {"lattice_angstrom": [[11.0, 0.0, 0.0], [-5.5, 9.526, 0.0], [0.0, 0.0, 24.326]], "sites_fractional": [["Mo", 0.1405, 0.6475, 0.0586], ["S", 0.8096, 0.3166, 0.9963], ["S", 0.8103, 0.3159, 0.124], ["Mo", 0.3081, 0.9829, 0.0597], ["S", 0.9738, 0.6493, 0.9958], ["S", 0.9771, 0.6506, 0.1238], ["Mo", 0.1418, 0.1495, 0.06], ["S", 0.809, 0.8162, 0.9962], ["S", 0.8103, 0.8187, 0.1242], ["Mo", 0.31, 0.4835, 0.0601], ["S", 0.9767, 0.15, 0.9958], ["S", 0.9764, 0.1502, 0.1238], ["Mo", 0.4765, 0.8163, 0.0596], ["S", 0.1433, 0.4816, 0.9955], ["S", 0.1427, 0.4835, 0.1235], ["Mo", 0.4756, 0.3154, 0.0608], ["S", 0.1415, 0.9832, 0.996], ["S", 0.1422, 0.9835, 0.1238], ["Mo", 0.6436, 0.652, 0.061], ["S", 0.3102, 0.3159, 0.9966], ["S", 0.3086, 0.3162, 0.1241], ["Mo", 0.8107, 0.9838, 0.0596], ["S", 0.478, 0.6506, 0.9965], ["S", 0.4758, 0.651, 0.1244], ["Mo", 0.6431, 0.1495, 0.06], ["S", 0.3092, 0.8166, 0.9953], ["S", 0.3053, 0.8129, 0.1216], ["Mo", 0.8103, 0.4831, 0.0607], ["S", 0.4761, 0.1497, 0.9964], ["S", 0.4754, 0.1484, 0.124], ["Mo", 0.9751, 0.8167, 0.06], ["S", 0.6433, 0.4847, 0.9983], ["S", 0.6429, 0.4834, 0.1245], ["Mo", 0.9767, 0.3158, 0.0598], ["S", 0.6436, 0.9838, 0.9957], ["S", 0.6435, 0.9826, 0.1231], ["O", 0.5924, 0.911, 0.7305], ["O", 0.3914, 0.502, 0.8812], ["O", 0.2108, 0.4824, 0.2801], ["Ti", 0.3496, 0.7604, 0.3911], ["O", 0.166, 0.6606, 0.3705], ["Ta", 0.3067, 0.1602, 0.7787], ["O", 0.5047, 0.1892, 0.6016], ["O", 0.127, 0.1942, 0.2995], ["O", 0.9698, 0.2696, 0.4971], ["O", 0.6429, 0.1676, 0.6905], ["Ta", 0.238, 0.3769, 0.3324], ["O", 0.4478, 0.9352, 0.2146], ["O", 0.2285, 0.1388, 0.4847], ["O", 0.3192, 0.1709, 0.8566], ["O", 0.7852, 0.6615, 0.2541], ["O", 0.1035, 0.8728, 0.6716], ["Ti", 0.5553, 0.0747, 0.4284], ["Ti", 0.2602, 0.4417, 0.8284], ["Ti", 0.7271, 0.9043, 0.447], ["O", 0.839, 0.148, 0.732], ["O", 0.9155, 0.3759, 0.2819], ["O", 0.0074, 0.6737, 0.5789], ["O", 0.7877, 0.397, 0.7463], ["Ta", 0.5939, 0.3759, 0.583], ["O", 0.7301, 0.5684, 0.8057], ["O", 0.9699, 0.5481, 0.4733], ["Ta", 0.1112, 0.6888, 0.5161], ["Ti", 0.7188, 0.6656, 0.7419], ["Ta", 0.3394, 0.6148, 0.5308], ["O", 0.9494, 0.0344, 0.4391], ["O", 0.725, 0.606, 0.5935], ["Ta", 0.3312, 0.3351, 0.4759], ["O", 0.7073, 0.1187, 0.2466], ["O", 0.0785, 0.3356, 0.8506], ["Ti", 0.3115, 0.8593, 0.2656], ["O", 0.7563, 0.4076, 0.6368], ["Ta", 0.9145, 0.2391, 0.807], ["O", 0.6596, 0.325, 0.3152], ["O", 0.5969, 0.3437, 0.884], ["O", 0.2958, 0.2042, 0.6981], ["O", 0.1368, 0.9808, 0.7814], ["O", 0.4673, 0.4193, 0.629], ["O", 0.8534, 0.6586, 0.7012], ["O", 0.793, 0.2889, 0.8382], ["O", 0.6897, 0.7508, 0.6742], ["Ta", 0.1656, 0.5771, 0.7212], ["Ti", 0.8797, 0.5997, 0.6352], ["Ta", 0.9642, 0.2297, 0.4133], ["Ta", 0.0727, 0.5441, 0.3088], ["O", 0.9234, 0.8772, 0.5885], ["O", 0.5008, 0.6967, 0.5792], ["O", 0.6, 0.0778, 0.3552], ["O", 0.5238, 0.528, 0.7346], ["O", 0.2561, 0.4864, 0.6797], ["O", 0.7444, 0.9577, 0.624], ["Ta", 0.778, 0.4138, 0.4516], ["O", 0.1429, 0.5255, 0.5641], ["O", 0.441, 0.5679, 0.4789], ["O", 0.3802, 0.5779, 0.3664], ["Ta", 0.7856, 0.9521, 0.701], ["O", 0.3635, 0.0124, 0.7477], ["O", 0.3055, 0.7906, 0.5537], ["Ti", 0.1282, 0.0283, 0.3074], ["Ta", 0.3932, 0.9967, 0.5679], ["Ta", 0.0777, 0.0111, 0.6227], ["O", 0.9654, 0.7974, 0.4099], ["O", 0.5325, 0.797, 0.4282], ["O", 0.7275, 0.836, 0.5146], ["Ta", 0.0888, 0.9732, 0.4416], ["Ta", 0.8399, 0.6999, 0.3489], ["Ti", 0.5558, 0.381, 0.3551], ["O", 0.4731, 0.3524, 0.5243], ["O", 0.9531, 0.8764, 0.3098], ["O", 0.2689, 0.5796, 0.7866], ["O", 0.0796, 0.6718, 0.7676], ["O", 0.18, 0.2923, 0.4162], ["Ta", 0.8458, 0.322, 0.6893], ["O", 0.9285, 0.6016, 0.3275], ["O", 0.1922, 0.0418, 0.3783], ["O", 0.8633, 0.0613, 0.834], ["O", 0.4661, 0.4149, 0.418], ["O", 0.006, 0.5296, 0.6712], ["O", 0.1349, 0.859, 0.4903], ["O", 0.399, 0.8281, 0.3201], ["O", 0.2756, 0.3242, 0.7779], ["O", 0.2534, 0.4011, 0.5349], ["Ta", 0.4969, 0.9883, 0.6999], ["O", 0.2568, 0.6544, 0.4698], ["O", 0.8453, 0.3207, 0.4039], ["O", 0.0145, 0.3839, 0.7472], ["O", 0.7286, 0.0718, 0.4475], ["O", 0.586, 0.2594, 0.4234], ["O", 0.7286, 0.7769, 0.3952], ["Ta", 0.0511, 0.3186, 0.5651], ["O", 0.9791, 0.0241, 0.6871], ["O", 0.4994, 0.0604, 0.5066], ["O", 0.6281, 0.5708, 0.3376], ["O", 0.1542, 0.6846, 0.253], ["O", 0.242, 0.9829, 0.2715], ["Ta", 0.1646, 0.8504, 0.7379], ["O", 0.3781, 0.9259, 0.4177], ["O", 0.7887, 0.8453, 0.7662], ["Ta", 0.7006, 0.7782, 0.5906], ["O", 0.0939, 0.1804, 0.5922], ["O", 0.3933, 0.3369, 0.3204], ["O", 0.8695, 0.1377, 0.3494], ["O", 0.4734, 0.9438, 0.6263], ["O", 0.748, 0.5384, 0.4137], ["O", 0.9191, 0.2822, 0.6211], ["O", 0.2341, 0.0149, 0.5845], ["O", 0.0781, 0.3952, 0.3661], ["O", 0.2885, 0.7776, 0.704], ["Ta", 0.7546, 0.2151, 0.3156], ["Ti", 0.534, 0.6216, 0.405], ["O", 0.5118, 0.2705, 0.7786], ["Ta", 0.6835, 0.3827, 0.8118], ["O", 0.7228, 0.3842, 0.5261], ["Ta", 0.372, 0.4052, 0.6927], ["H", 0.7664, 0.1675, 0.2156], ["H", 0.8713, 0.6894, 0.2343], ["H", 0.5451, 0.9965, 0.2271], ["H", 0.7258, 0.5621, 0.2476], ["H", 0.6286, 0.3905, 0.9191], ["H", 0.8364, 0.9692, 0.8179], ["H", 0.3938, 0.4478, 0.9119], ["H", 0.4085, 0.2302, 0.8755]]}, "structure_after_r2scan": {"lattice_angstrom": [[11.0, 0.0, 0.0], [-5.5, 9.526, 0.0], [0.0, 0.0, 24.326]], "sites_fractional": [["Mo", 0.1175, 0.6415, 0.0591], ["S", 0.7856, 0.3099, 0.9958], ["S", 0.786, 0.3084, 0.1241], ["Mo", 0.2848, 0.9756, 0.0598], ["S", 0.9504, 0.6417, 0.9955], ["S", 0.9527, 0.6429, 0.1243], ["Mo", 0.1186, 0.1425, 0.0599], ["S", 0.7849, 0.8083, 0.9955], ["S", 0.7865, 0.8116, 0.1242], ["Mo", 0.2858, 0.4766, 0.0605], ["S", 0.9533, 0.1433, 0.995], ["S", 0.9518, 0.1424, 0.1238], ["Mo", 0.4514, 0.8095, 0.0598], ["S", 0.1199, 0.4755, 0.9953], ["S", 0.1182, 0.4761, 0.1241], ["Mo", 0.4518, 0.3084, 0.0608], ["S", 0.1182, 0.9757, 0.9956], ["S", 0.1184, 0.9758, 0.1242], ["Mo", 0.6188, 0.6442, 0.0609], ["S", 0.2865, 0.3099, 0.9963], ["S", 0.2847, 0.3089, 0.1246], ["Mo", 0.7864, 0.9765, 0.0588], ["S", 0.4527, 0.6437, 0.9966], ["S", 0.4516, 0.6442, 0.125], ["Mo", 0.6185, 0.1425, 0.0597], ["S", 0.2849, 0.8093, 0.9952], ["S", 0.282, 0.8065, 0.1228], ["Mo", 0.7857, 0.476, 0.0606], ["S", 0.4514, 0.1425, 0.9959], ["S", 0.4518, 0.1412, 0.1245], ["Mo", 0.9517, 0.8091, 0.0598], ["S", 0.6186, 0.4771, 0.9976], ["S", 0.6188, 0.4763, 0.125], ["Mo", 0.9527, 0.3092, 0.0595], ["S", 0.6182, 0.9761, 0.9951], ["S", 0.6206, 0.9757, 0.1225], ["O", 0.5971, 0.9114, 0.7293], ["O", 0.4017, 0.5023, 0.8786], ["O", 0.2174, 0.4831, 0.2817], ["Ti", 0.3583, 0.7628, 0.3907], ["O", 0.1741, 0.6635, 0.3713], ["Ta", 0.3137, 0.1609, 0.7771], ["O", 0.5115, 0.19, 0.6006], ["O", 0.1351, 0.1966, 0.3018], ["O", 0.9791, 0.2712, 0.4975], ["O", 0.6476, 0.1683, 0.6899], ["Ta", 0.2468, 0.3786, 0.3341], ["O", 0.4488, 0.9305, 0.2136], ["O", 0.2324, 0.1431, 0.4866], ["O", 0.3244, 0.1756, 0.8548], ["O", 0.7947, 0.6687, 0.2553], ["O", 0.1053, 0.8706, 0.6725], ["Ti", 0.5627, 0.0772, 0.4278], ["Ti", 0.2681, 0.4411, 0.8267], ["Ti", 0.7359, 0.9083, 0.4475], ["O", 0.8431, 0.1493, 0.7318], ["O", 0.9216, 0.3789, 0.2826], ["O", 0.0161, 0.6785, 0.5787], ["O", 0.7935, 0.3987, 0.7456], ["Ta", 0.602, 0.3772, 0.5831], ["O", 0.7354, 0.5682, 0.8057], ["O", 0.9774, 0.5526, 0.4734], ["Ta", 0.1198, 0.6914, 0.516], ["Ti", 0.7226, 0.665, 0.7417], ["Ta", 0.3479, 0.6181, 0.5311], ["O", 0.9571, 0.0385, 0.4385], ["O", 0.7343, 0.6094, 0.5933], ["Ta", 0.3398, 0.339, 0.4764], ["O", 0.7096, 0.1189, 0.2454], ["O", 0.0873, 0.3369, 0.8493], ["Ti", 0.3176, 0.858, 0.2666], ["O", 0.7626, 0.4105, 0.637], ["Ta", 0.9208, 0.2421, 0.8069], ["O", 0.6666, 0.327, 0.315], ["O", 0.5987, 0.3425, 0.8829], ["O", 0.2964, 0.2015, 0.6959], ["O", 0.1442, 0.9809, 0.7819], ["O", 0.4755, 0.4198, 0.6291], ["O", 0.86, 0.66, 0.7021], ["O", 0.8013, 0.2938, 0.8386], ["O", 0.6976, 0.7519, 0.6742], ["Ta", 0.1714, 0.5774, 0.7202], ["Ti", 0.8898, 0.6032, 0.6358], ["Ta", 0.9695, 0.2315, 0.4131], ["Ta", 0.0804, 0.5456, 0.3097], ["O", 0.9339, 0.8846, 0.5897], ["O", 0.5111, 0.699, 0.579], ["O", 0.6074, 0.0812, 0.355], ["O", 0.527, 0.5283, 0.7338], ["O", 0.2597, 0.4856, 0.6771], ["O", 0.751, 0.959, 0.6248], ["Ta", 0.7846, 0.4163, 0.452], ["O", 0.1487, 0.5282, 0.5633], ["O", 0.45, 0.5708, 0.4789], ["O", 0.388, 0.5815, 0.3673], ["Ta", 0.7912, 0.9531, 0.7017], ["O", 0.3681, 0.0128, 0.7462], ["O", 0.3138, 0.7905, 0.5544], ["Ti", 0.1384, 0.031, 0.309], ["Ta", 0.3984, 0.9972, 0.567], ["Ta", 0.0875, 0.0175, 0.6251], ["O", 0.9713, 0.7992, 0.4126], ["O", 0.541, 0.801, 0.429], ["O", 0.7382, 0.8398, 0.515], ["Ta", 0.0967, 0.9761, 0.4431], ["Ta", 0.8488, 0.7032, 0.3504], ["Ti", 0.5635, 0.3831, 0.355], ["O", 0.4833, 0.3569, 0.5238], ["O", 0.9639, 0.8808, 0.312], ["O", 0.2758, 0.5782, 0.7847], ["O", 0.0872, 0.6697, 0.7674], ["O", 0.1894, 0.2974, 0.4161], ["Ta", 0.849, 0.3205, 0.6887], ["O", 0.9367, 0.6042, 0.3294], ["O", 0.2016, 0.0442, 0.3804], ["O", 0.8646, 0.0632, 0.8335], ["O", 0.4728, 0.4173, 0.4177], ["O", 0.0112, 0.531, 0.6709], ["O", 0.1514, 0.8655, 0.4907], ["O", 0.4111, 0.8293, 0.3198], ["O", 0.2829, 0.3251, 0.7749], ["O", 0.2632, 0.4058, 0.5356], ["Ta", 0.5011, 0.9876, 0.6984], ["O", 0.266, 0.6574, 0.4699], ["O", 0.8534, 0.3243, 0.4048], ["O", 0.0192, 0.3831, 0.7458], ["O", 0.7376, 0.0762, 0.4472], ["O", 0.5934, 0.2626, 0.4238], ["O", 0.7359, 0.7806, 0.3958], ["Ta", 0.0599, 0.3222, 0.5653], ["O", 0.9861, 0.0278, 0.6891], ["O", 0.5051, 0.06, 0.5059], ["O", 0.6372, 0.5745, 0.3383], ["O", 0.1596, 0.6847, 0.2536], ["O", 0.2532, 0.9854, 0.2741], ["Ta", 0.1693, 0.8496, 0.7384], ["O", 0.3857, 0.9289, 0.4163], ["O", 0.7918, 0.8444, 0.7664], ["Ta", 0.7104, 0.7803, 0.5908], ["O", 0.1053, 0.1869, 0.5942], ["O", 0.4026, 0.3396, 0.3197], ["O", 0.8751, 0.1404, 0.3489], ["O", 0.4836, 0.9473, 0.6246], ["O", 0.7545, 0.5426, 0.4153], ["O", 0.9263, 0.2859, 0.6211], ["O", 0.241, 0.0157, 0.587], ["O", 0.0843, 0.3975, 0.3665], ["O", 0.2941, 0.7776, 0.7031], ["Ta", 0.7609, 0.2162, 0.314], ["Ti", 0.5427, 0.6248, 0.4054], ["O", 0.5183, 0.2706, 0.7763], ["Ta", 0.689, 0.3831, 0.8111], ["O", 0.732, 0.3856, 0.5266], ["Ta", 0.3753, 0.4048, 0.6915], ["H", 0.7657, 0.169, 0.2138], ["H", 0.8795, 0.6897, 0.2357], ["H", 0.5465, 0.99, 0.2258], ["H", 0.729, 0.5703, 0.2488], ["H", 0.6219, 0.3966, 0.9165], ["H", 0.8413, 0.971, 0.8188], ["H", 0.3961, 0.4515, 0.9118], ["H", 0.4144, 0.2366, 0.8735]]}, "definitions": "The barrier for holes is the channel's valence edge less the insulator's, and that for electrons is the insulator's conduction edge less the channel's. By our own rule, the glass's valence edge passes over one filled level for every 20 anions, which in oxides usually puts it 0.2 to 0.7 eV under the highest, and with nitrogen can put it further. Its conduction edge passes over up to as many empty levels that are spread over fewer than ten atoms.", "run_times": ["r²SCAN and HSE06 on the channel in our DFT code, 2 runs (3 to 12 atoms): 8 to 30 s each on 16 vCPUs (AMD EPYC, Intel Xeon).", "melt, quench and vibrations of the glass with PET-MAD, 6 runs (97 atoms): 1,392 to 2,177 s each on 4 vCPUs (AMD EPYC).", "r²SCAN relaxation of the glass in our DFT code, 6 runs (97 atoms): 193 to 1,051 s each on 16 vCPUs (AMD EPYC, Intel Xeon).", "levels of the glass in our DFT code, once with HSE06 and twice with dielectric-dependent PBE0, 6 runs (97 atoms): 262 to 552 s each on 16 vCPUs (AMD EPYC, Intel Xeon).", "melt and quench of the film with PET-MAD, 16 runs (126 atoms): 960 to 2,723 s each on 4 vCPUs (AMD EPYC, Intel Xeon).", "relaxation of the sheet on the film with PET-MAD and D3, 16 runs (162 atoms): 347 to 624 s each on 4 vCPUs (AMD EPYC).", "r²SCAN+rVV10 relaxation of the stack in our DFT code, 16 runs (162 atoms): 69 to 230 s each on 16 vCPUs (AMD EPYC, Intel Xeon)."]}